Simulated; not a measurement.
{"formula": "Au5In4", "space_group": "C2/m", "property": "plasma frequency and Fermi velocity", "method": {"name": "r²SCAN", "program": "The DFT code and BoltzTraP2 26.3.1", "known_error": "In our tests on 28 metals, its plasma frequencies missed the measured ones by 13% in the median and were mostly too high, most of all in the magnets Fe and FeSn, at 1.7 and 2.6 times the measured."}, "notes": ["BoltzTraP2 interpolated the bands from 2280 irreducible k-points. The sums over the Fermi surface are at 300 K, without spin–orbit coupling. The plasma frequency is Drude's, unscreened. All electrons are taken to have one mean free path λ, which isn't calculated. Correlations that make electrons heavier are left out."], "caution": "The crystal's structure or ground state is in some doubt; see the notes after the results.", "structure": {"cell": {"a": 12.14, "b": 8.463, "c": 3.761, "beta": 107.12}, "sites": [["Au", "2a", 0, 0, 0], ["Au", "4g", 0, 0.3396, 0], ["Au", "4i", 0.3174, 0, 0.3167], ["In", "8j", 0.1524, 0.1754, 0.6512]], "relaxed_in": "r²SCAN", "starting_structure": "a calculated one from the Alexandria database"}, "values": {"plasma_frequency_eV": 6.74, "rms_fermi_velocity_1e5_m_per_s": 11.2, "resistivity_times_mean_free_path_1e-16_ohm_m2": 12.6, "lowest_plasma_frequency_eV": 6.2, "highest_plasma_frequency_eV": 7.35, "resistivity_times_mean_free_path_along_best_axis_1e-16_ohm_m2": 10.8, "resistivity_times_mean_free_path_along_worst_axis_1e-16_ohm_m2": 14.6}, "ground_state": {"method": "r²SCAN", "program": "dft", "energy_above_hull_meV_per_atom": 115, "magnetic_order": "none"}, "notes_on_the_results": {"notes": ["The plasma frequency is 7.35 eV at 14° from c, 6.63 along b and 6.20 at 14° from the normal to the bc plane, with a root mean square of 6.74. On their own k-mesh, these sums have 0.29 states per eV and atom at the Fermi level.", "The resistivity times λ is 10.8 × 10⁻¹⁶ Ω m² at 15° from c, 12.9 along b and 14.6 at 15° from the normal to the bc plane, with a harmonic mean of 12.6.", "The remaining notes are on the crystal's structure and ground state.", "Started from a learned potential's guess instead, DFT relaxes the crystal into another form, with space group Cmmm and 21.36 Å³ per atom, which is 12 meV per atom lower, and which the energy above the hull doesn't count."]}, "run_times": {"this_property": ["r²SCAN single point with band energies, 8 runs (9 atoms, 288 k-points): from 9 s (bands at 114 k-points) to 27 s (bands at 1,140 k-points) on 16 vCPUs, summing to 2.3 min.", "BoltzTraP2, band interpolation and Boltzmann transport, 4 runs (9 atoms, 5 bands): from 11 s (114 irreducible k-points) to 30 s (2,280 irreducible k-points) on 4 vCPUs (Intel Xeon), summing to 65 s.", "Together these used 42 vCPU-minutes."]}}